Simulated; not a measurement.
{"formula": "ZrTi3As2P2", "space_group": "P3m1", "property": "electric field gradients and quadrupole couplings", "method": {"name": "r²SCAN", "program": "dft", "known_error": "In our tests on 74 crystals, 83 quadrupole couplings of various elements lay typically 10% from the measured ones, and within 25% four times in five, though small ones can be far off."}, "notes": ["The gradients are for atoms at rest. Vzz is the tensor's principal value of largest size. A coupling is the size of eQVzz/h, for the isotope's tabulated quadrupole moment Q (Stone, IAEA, INDC(NDS)-0833, 2021). A site's number counts its element's sites in the structure's order."], "values": {"sites": {"Zr": {"Vzz_1e21_V_per_m2": -2.11, "asymmetry": 0.0, "isotope": "91Zr", "quadrupole_coupling_size_MHz": 8.99, "highest_NQR_line_MHz": 2.7}, "Ti1": {"Vzz_1e21_V_per_m2": -1.59, "asymmetry": 0.0, "isotope": "49Ti", "quadrupole_coupling_size_MHz": 9.52, "highest_NQR_line_MHz": 2.04}, "Ti2": {"Vzz_1e21_V_per_m2": -1.62, "asymmetry": 0.0, "isotope": "49Ti", "quadrupole_coupling_size_MHz": 9.67, "highest_NQR_line_MHz": 2.07}, "Ti3": {"Vzz_1e21_V_per_m2": -1.67, "asymmetry": 0.0, "isotope": "49Ti", "quadrupole_coupling_size_MHz": 9.96, "highest_NQR_line_MHz": 2.13}, "As1": {"Vzz_1e21_V_per_m2": -1.72, "asymmetry": 0.0, "Vzz_axis": "along c", "isotope": "75As", "quadrupole_coupling_size_MHz": 13.0, "highest_NQR_line_MHz": 6.48}, "As2": {"Vzz_1e21_V_per_m2": -1.33, "asymmetry": 0.0, "Vzz_axis": "along c", "isotope": "75As", "quadrupole_coupling_size_MHz": 10.0, "highest_NQR_line_MHz": 5.01}, "P1": {"Vzz_1e21_V_per_m2": 0.89, "asymmetry": 0.0}, "P2": {"Vzz_1e21_V_per_m2": 0.94, "asymmetry": 0.0}}}, "structure": {"cell": {"a": 3.609, "c": 12.084}, "sites": [["Zr", "1a", 0, 0, 0], ["Ti", "1a", 0, 0, 0.2836], ["Ti", "1b", "1/3", "2/3", 0.4994], ["Ti", "1b", "1/3", "2/3", 0.7694], ["As", "1a", 0, 0, 0.6341], ["As", "1b", "1/3", "2/3", 0.1497], ["P", "1c", "2/3", "1/3", 0.3916], ["P", "1c", "2/3", "1/3", 0.8748]], "relaxed_in": "r²SCAN", "starting_structure": "a calculated one from the Open Quantum Materials Database"}, "ground_state": {"method": "r²SCAN", "program": "dft", "energy_above_hull_meV_per_atom": 12, "magnetic_order": "none"}, "notes_on_the_results": {"notes": ["By Löwdin's projections, As1's p orbital along the axis of Vzz holds 1.32 electrons, and the two across it 1.28 each on average; As2's p orbital along the axis of Vzz holds 1.32 electrons, and the two across it 1.28 each on average. These counts move charge from anions to cations, so they compare only between sites with like neighbours, and to about 0.03 electron. In our tests an imbalance of under 0.2 electron followed the gradient poorly.", "At Zr, Ti1, Ti2, Ti3, P1 and P2, a coarser mesh of k-points may change the gradient by up to a quarter, or by 0.04 × 10²¹ V/m² where it is small."]}, "run_times": {"this_property": ["r²SCAN single point with electric field gradients, 2 runs (8 atoms): 16 s (1,800 k-points) and 28 s (3,549 k-points) on 16 vCPUs (AMD EPYC).", "r²SCAN single point (8 atoms, 784 k-points): 36 s on 4 vCPUs (AMD EPYC).", "Together these used 14 vCPU-minutes."]}}